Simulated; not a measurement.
{"formula": "Cd3ZnS4", "space_group": "P-43m", "property": "point defect", "of": {"defect": "F on S's site"}, "method": {"name": "HSE06 supercell at one k-point, with the atoms held where r²SCAN left them after a search in PBEsol, and corrected for its size", "program": "VASP 6.6.1, with our DFT code for the band gap and the permittivities, and pydefect 0.10.1 for the correction", "known_error": "Twenty donors' levels were 0.13 eV from measured ones on average, but the eight deeper than 0.1 eV were 0.3 off and the worst 1.2."}, "notes": ["Only the nearest neighbours are listed, so longer bonds may be left out.", "The remaining notes are on the crystal's structure and ground state.", "The gap in r²SCAN is typically 20 to 30% too narrow, by our tests."], "caution": "Some of these results are doubtful; see the notes after them.", "structure": {"cell": {"a": 5.753}, "sites": [["Cd", "3c", 0, 0.5, 0.5], ["Zn", "1a", 0, 0, 0], ["S", "4e", 0.2365, 0.2365, 0.2365]], "relaxed_in": "r²SCAN", "starting_structure": "a calculated one from the Materials Project"}, "values": {"host_band_gap_eV": 2.33, "stable_charges": [1, -1], "further_charges_may_be_stable": true, "transition_levels": [{"charges": "+1/-1", "above_valence_band_eV": 2.28, "below_conduction_band_eV": 0.05}]}, "ground_state": {"method": "r²SCAN", "program": "our DFT code", "energy_above_hull_meV_per_atom": 13, "magnetic_order": "none"}, "notes_on_the_results": {"notes": ["Charges from +1 to −3 were calculated, in a supercell of 48 atoms whose images lie 10.0 Å apart. There, at one mean-value k-point, away from Γ, VASP relaxed 22 defect structures with PBEsol, and then, with r²SCAN, the best at each charge that the defect held. A relaxation stops, often at its first step in the second functional, once it is predicted to gain under 4 meV more in the first or 8 meV in the second, and that gain is counted. One that runs out of steps may have up to 50 meV left. The size correction (after Kumagai and Oba) uses a static permittivity of 9.1.", "VASP then ran HSE06 on four of the defect's structures and on the perfect cell, with the atoms held. Those are the states that were stable in r²SCAN or might become so, and the hybrid hasn't tested any other charge. The valence-band top is the perfect cell's highest level, moved by r²SCAN's step from its k-point to the true top, and the gap of 2.3 eV is HSE06's by our DFT code.", "As the Fermi level rises through the gap, the defect's charge goes from +1 to −1. (+1/−1) lies 2.28 eV above the valence-band top and 0.05 eV below the conduction-band bottom. It takes more than one electron at once, but there the charge 0 lies 0.02 eV higher by a hydrogen-like estimate, so near that a negative U isn't shown.", "Counting from the valence-band top, the study from r²SCAN's energies, in the same gap, has (+1/−1) at 2.12 eV.", "At a charge of +1, it has 3 Cd at 2.35 Å, where S had 1 Zn at 2.36 Å and 3 Cd at 2.54 Å (of which 1 Zn is now 3.75 Å away), and lies 0.7 Å off the site. At a charge of −1, it has 1 Zn at 1.93 Å and 3 Cd at 2.43 to 2.68 Å, where S had 1 Zn at 2.36 Å and 3 Cd at 2.54 Å, and lies 0.9 Å off the site.", "The level (+1/−1) lies so near the conduction-band bottom that the charge −1 may not be stable."]}, "run_times": {"this_property": ["Our DFT code, r²SCAN single point (8 atoms, 54 k-points): 11 s on 4 vCPUs (Intel Xeon).", "Our DFT code, HSE06 single point (8 atoms, 54 k-points): 15 s on 16 vCPUs (AMD EPYC).", "Our DFT code, r²SCAN single point with band energies (8 atoms, 5×5×5 k-mesh, bands at 4 k-points): 6 s on 4 vCPUs (AMD EPYC).", "Our DFT code, r²SCAN DFPT Γ-point phonons, permittivity and Born charges with their ground state (8 atoms, 5×5×5 k-mesh, further k-points of its own for the field's response): 21 s on 16 vCPUs (AMD EPYC).", "pydefect, finite-size charge corrections, 28 runs: 2 to 3 s each on 4 vCPUs, summing to 60 s.", "Its runs, timed or not, include those on the perfect crystal, and the semilocal search for the defect's structures."]}}